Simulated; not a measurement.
{"formula": "Ca4PdN2", "space_group": "Cmcm", "property": "point defect", "of": {"defect": "interstitial H"}, "method": {"name": "DD-RSH-CAM supercell at one k-point, with the atoms held where r²SCAN left them after a search in PBEsol, and corrected for its size", "program": "VASP 6.6.1, with our DFT code for the band gap and the permittivities, our DFT code for the step to the valence-band top, and pydefect 0.10.1 for the correction", "known_error": "Hydrogen's levels were 0.13 eV from measured ones on average in eight semiconductors. Any check of this hybrid's levels against measurement, here or in the notes, used r²SCAN's step from the supercell's highest filled level to the valence-band top. None was repeated with the hybrid's own step, which is used here. That step is calculated in our DFT code, and is taken to be the same in VASP."}, "notes": ["Charges from +1 to −1 were calculated, in a supercell of 70 atoms whose images lie 11.0 Å apart. There, at one mean-value k-point, away from Γ, VASP relaxed twelve defect structures with PBEsol, and then, with r²SCAN, the best at each charge that the defect held. A relaxation stops, often at its first step in the second functional, once it is predicted to gain under 4 meV more in the first or 8 meV in the second, and that gain is counted. One that runs out of steps may have up to 50 meV left. The size correction (after Kumagai and Oba) uses a static permittivity of 20 to 34 by axis.", "Only its likeliest places were calculated, so a lower one may have been missed. Only the nearest neighbours are listed, so longer bonds may be left out."], "caution": "Some of these results are doubtful; see the notes after them.", "values": {"host_band_gap_eV": 0.71, "stable_charges": [1, 0], "transition_levels": [{"charges": "+1/0", "above_valence_band_eV": null, "below_conduction_band_eV": null}]}, "structure": {"cell": {"a": 3.675, "b": 12.082, "c": 12.311}, "sites": [["Ca", "4a", 0, 0, 0], ["Ca", "4c", 0, 0.4398, 0.25], ["Ca", "8f", 0, 0.2617, 0.5999], ["Pd", "4c", 0, 0.1223, 0.25], ["N", "8f", 0, 0.3637, 0.0697]], "relaxed_in": "r²SCAN", "starting_structure": "a calculated one from the Alexandria database"}, "ground_state": {"method": "r²SCAN", "program": "our DFT code", "energy_above_hull_meV_per_atom": 66, "magnetic_order": "none"}, "notes_on_the_results": {"notes": ["VASP then ran DD-RSH-CAM on three of the defect's structures and on the perfect cell, with the atoms held. Those are the states that were stable in r²SCAN or might become so, and the hybrid hasn't tested any other charge. The valence-band top is the perfect cell's highest level, moved by DD-RSH-CAM's own step from its k-point to the true top, and the gap of 0.7 eV is DD-RSH-CAM's by our DFT code. The step from the perfect cell's highest filled level to the valence-band top is 0.12 eV, by two DD-RSH-CAM runs in our DFT code on r²SCAN's structures: the perfect supercell at its one k-point, and the crystal's own cell on a k-mesh. Having only one k-point shifts that level, usually downwards through the exact exchange, and counting the step from it cancels that error. DD-RSH-CAM's share of exact exchange falls from 100% at short range to 8% at long range, which is the inverse of the crystal's electronic permittivity, and is half way between at 0.4 Å. Where a band edge is made of d levels whose shell isn't full, DD-RSH-CAM's gap can be far too wide: by 1 to 3 eV in the monoxides from MnO to NiO (Liu et al., 2020, J. Phys.: Condens. Matter 32, 015502). In our tests it is 0.7 eV too wide in TiO₂, whose shell is empty, and in LiCoO₂, whose cobalt has no moment, it is 6.5 eV where HSE06 gives 4.2.", "A carrier that is widely spread in r²SCAN isn't shown to be localised in the hybrid. In so small a cell its exchange with itself and the size correction then make its level too deep, so that isn't settled.", "As the Fermi level rises through the gap, the defect's charge goes from +1 to 0. (+1/0) isn't settled, and came out 0.56 eV above the valence-band top and 0.16 eV below the conduction-band bottom. No negative state was found to be stable in the gap.", "Counting from the valence-band top, the study from r²SCAN's energies, in HSE06's gap of 0.8 eV, has (+1/0) not settled.", "At a charge of +1, it has 1 N at 1.03 Å. At a charge of 0, with one unpaired electron, it has 1 N at 1.04 Å.", "At a charge of 0 the structure wasn't relaxed in the hybrid, and may spread the electron too far in so polar a crystal, so its level may be deeper.", "The remaining notes are on the crystal's structure and ground state.", "At its size, the gap in r²SCAN is typically 20 to 40% too narrow, by our tests, and can be under half the real one."]}, "run_times": {"this_property": ["Our DFT code, r²SCAN DFPT permittivity and Born charges with their ground state (14 atoms, 80 k-points, 270-point k-mesh for the density and further k-points of its own for the field's response): 2.4 min on 16 vCPUs (Intel Xeon).", "Our DFT code, RPA@r²SCAN dielectric matrix at one q-point with its ground state (14 atoms, 3 k-points, 1,140 empty bands, 150 eV screening cutoff): 24 s on 16 vCPUs (Intel Xeon).", "Our DFT code, DD-RSH-CAM single point, 2 runs (14 atoms, 96 k-points): 2.5 to 4.6 min each on 16 vCPUs.", "Our DFT code, DD-RSH-CAM's screened stand-in single point with band energies (14 atoms, 96 k-points, bands at 3 k-points): 4.7 min on 16 vCPUs (Intel Xeon).", "Our DFT code, r²SCAN single point (14 atoms, 40 k-points): 12 s on 4 vCPUs (Intel Xeon).", "Our DFT code, HSE06 single point with band energies (14 atoms, 96 k-points, bands at 3 k-points): 3.8 min on 16 vCPUs (AMD EPYC).", "Our DFT code, HSE06 single point (14 atoms, 96 k-points): 2.5 min on 16 vCPUs (Intel Xeon).", "Our DFT code, r²SCAN single point with band energies (14 atoms, 96 k-points, bands at 4 k-points): 19 s on 4 vCPUs (Intel Xeon).", "Our DFT code, r²SCAN DFPT Γ-point phonons, permittivity and Born charges with their ground state (14 atoms, 80 k-points, 270-point k-mesh for the density and further k-points of its own for the field's response): 3.0 min on 16 vCPUs (Intel Xeon).", "pydefect, finite-size charge corrections, 14 runs: 2 to 3 s each on 4 vCPUs, summing to 32 s.", "Our DFT code, DD-RSH-CAM single point of the perfect supercell for the step to the valence-band top (70 atoms, 1 k-point): 22 s on 16 vCPUs (Intel Xeon).", "Our DFT code, DD-RSH-CAM single point with band edges for the step to the valence-band top (14 atoms, 56 k-points): 25 s on 16 vCPUs (Intel Xeon).", "Its runs, timed or not, include those on the perfect crystal, and the semilocal search for the defect's structures."]}}